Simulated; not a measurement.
{"material": "amorphous SiO₂/largely crystalline HfO₂ with an oxide layer of 50% Sc and 50% Ta, at 10.9×10¹⁴ cations/cm²", "family": "thinner and thicker dipole layers between amorphous silica and largely crystalline hafnia", "design": {"dopant": "Ta", "codopant": "Sc", "share": 50, "cations": 12}, "added_cations_1e14_per_cm2": {"Sc": 5.44, "Ta": 5.44}, "method": "Learned potentials made this structure. NEP89 quenched the two films, and PET-MAD relaxed them, and then, with every mass set to 25 u, melted the middle of the stack at 5000 K, held it at 3200 K for 4.5 ps, cooled it to 1400 K in 9 ps and then to 100 K, and relaxed it. r²SCAN at 500 eV (PAW, Γ point, dipole correction) then relaxed it for up to 12 steps, towards 0.12 eV/Å. Atoms tagged 0 stayed where the potentials put them, and those tagged 2 moved as one body. The undoped stacks' and crystalline oxides' values were calculated beforehand in the DFT code, with the same PAW files. A threshold shift is the vacuum step of a blank, which is the same stack with a layer of HfO₂, less this stack's. The blank's layer has as many cations as this one. What HSE06 adds to the blank is taken from a blank with eight. No cell was tested for whether bonds still join the silica to the hafnia.", "check_against_measurements": "At this dose the method failed its check. With La, Al and Y, mean shifts from the blank were 0.37 V off, where predicting no shift gives 0.29, though the three came out in the measured order. From the stack with no layer, which wasn't the check's zero, they were 0.20 V off. The measured values were interpolated or scaled from other doses, and the other elements and quantities are unchecked at this one. Measured with Sc alone, in other stacks: −0.05 V for a whole film of its oxide, with fixed charge taken out (Adachi et al., ECS Transactions 11(4), 157, 2007). Measured with Ta alone, in other stacks: about +0.1 V from a cap of unknown dose (Sato et al., VLSI Symposium 2008).", "limits": "There is no silicon channel, gate metal or fixed charge, and the layer was put at the interface by hand. The potentials have no explicit long-range electrostatics. PET-MAD's energies favour large dipoles more than r²SCAN's do, so it probably exaggerates differences between layers. The slab's free faces can set its gap. The melt's height is fixed by an assumed volume for each oxide, which the added thickness mostly repeats.", "note": "This is one small glass. Its step scatters from glass to glass by 0.6 to 1.2 V, depending on the layer, so only the mean of many is a prediction. A state's shares are as the DFT code divides it among the atoms, and another division would give other shares.", "zero_of_the_shifts": "The blank only adds HfO₂ to HfO₂, which should shift nothing, yet its vacuum step lies 0.41 ± 0.05 V from that of the stack with no layer, for an unknown cause. So the zero of these shifts is unsure by about that much, and those from the blank were mostly more negative than the measured ones. This layer's mean shift is negative from the blank and positive from the stack with no layer, so the calculation doesn't show which way it moves a threshold.", "threshold_shift_of_all_cells_V": {"mean": -0.111, "standard_error": 0.075, "cells": 128, "mean_from_the_stack_with_no_layer": 0.299}, "r2SCAN": {"vacuum_step_hafnia_less_silica_eV": -1.069, "slab_gap_eV": 4.058, "highest_filled_state_shares": {"Si": 0.0, "O": 0.95, "Hf": 0.01, "Sc": 0.03, "Ta": 0.01}, "lowest_empty_state_shares": {"Si": 0.0, "O": 0.34, "Hf": 0.11, "Sc": 0.08, "Ta": 0.47}, "threshold_shift_V": -0.514, "largest_force_left_eV_per_angstrom": 0.081, "dopants": {"Sc": {"effective_coordination_number": 4.61, "oxygen_bond_angstrom": 2.078, "share_of_its_oxygens_on_Si": 0.26, "share_of_its_oxygens_on_Hf": 0.43}, "Ta": {"effective_coordination_number": 5.15, "oxygen_bond_angstrom": 1.944, "share_of_its_oxygens_on_Si": 0.2, "share_of_its_oxygens_on_Hf": 0.5}}, "Si_O_Si_bridges": 43, "oxygens_on_one_Si": 10, "O_O_bonds": 0}, "structure_from_the_learned_potentials": {"cell_angstrom": [10.5, 10.5, 31.0], "elements": "Si Si O O O O O Si O O Si O O O Si O O O Si O O Si Si O O O O Si O O O O Si O Si O Si O Si O O O O O Si O Si Si Si O O Si Si O O O O O O Si O O O O O Si O Si Si O Si O O O O Hf O Hf Hf Hf O O O O O O Hf Hf Hf O O O Hf Hf Hf O O O O O Hf O O O O Hf Hf O O Hf O Hf O O O Hf Hf O O O Hf Hf O O Hf O Hf Hf O Hf O Hf O O O O O O O O O O O O O O O O O O Sc O O O Sc O Sc O Sc O O O Ta Ta O Ta O O O O O O O Ta O Sc Ta O Ta Sc", "tags": "000111010100000011001001000110110001111011011111100000000101101100010110222122122112112112122112112122221111222212121212121111222122111111112222111111111111111111111111111111111111", "positions_angstrom": [[7.484, 8.54, 6.409], [7.099, 0.85, 6.398], [1.597, 6.34, 6.067], [6.452, 7.121, 13.627], [3.535, 0.225, 13.374], [8.386, 9.501, 11.691], [4.735, 9.194, 9.076], [1.636, 8.003, 11.361], [6.748, 2.186, 5.532], [10.343, 0.854, 11.388], [2.865, 2.581, 6.534], [6.34, 3.605, 7.642], [8.898, 7.745, 6.456], [1.711, 3.65, 6.098], [1.023, 4.974, 6.709], [5.766, 0.5, 7.298], [2.327, 4.875, 15.472], [7.874, 5.455, 12.077], [5.43, 6.338, 6.173], [4.28, 2.982, 5.894], [4.933, 2.598, 12.636], [6.027, 9.98, 8.548], [9.657, 0.68, 8.228], [9.121, 3.135, 11.231], [5.428, 6.012, 7.788], [2.886, 7.628, 8.024], [1.308, 4.886, 8.311], [4.241, 3.987, 12.06], [1.46, 6.529, 10.632], [9.919, 5.189, 6.517], [6.543, 10.332, 10.104], [2.877, 2.544, 15.109], [6.574, 5.019, 8.425], [10.076, 2.051, 9.022], [5.82, 3.424, 6.101], [1.414, 2.853, 10.489], [6.846, 9.209, 11.344], [7.031, 4.531, 9.924], [2.088, 3.736, 14.312], [6.456, 7.503, 5.743], [3.536, 1.228, 10.339], [9.754, 5.208, 10.138], [7.07, 8.876, 7.958], [2.851, 4.168, 12.948], [6.49, 6.343, 12.22], [6.546, 7.601, 11.105], [8.435, 4.577, 10.826], [2.847, 9.318, 13.944], [9.731, 9.919, 10.925], [3.097, 2.569, 8.134], [2.08, 8.963, 5.938], [1.762, 10.338, 6.768], [2.645, 7.499, 6.419], [8.332, 1.097, 7.418], [2.472, 10.2, 8.212], [7.482, 9.965, 5.598], [10.321, 6.966, 8.468], [2.711, 8.791, 10.463], [4.007, 6.961, 5.73], [0.549, 5.875, 9.436], [2.19, 8.243, 12.866], [2.395, 1.121, 6.014], [9.451, 10.014, 9.325], [3.811, 3.812, 10.484], [0.201, 0.15, 7.098], [9.241, 6.435, 7.346], [7.943, 5.784, 8.038], [10.388, 2.285, 10.592], [3.154, 8.936, 8.946], [0.205, 8.703, 11.257], [2.918, 2.608, 9.789], [5.884, 4.93, 5.445], [5.618, 4.167, 23.538], [5.62, 7.667, 23.532], [8.146, 0.673, 23.732], [0.216, 7.853, 21.461], [8.143, 7.672, 23.729], [4.362, 0.667, 25.115], [5.361, 0.614, 21.389], [9.611, 4.169, 25.127], [2.892, 7.664, 23.722], [1.43, 4.158, 19.937], [9.72, 6.17, 18.523], [0.371, 0.68, 23.534], [4.257, 2.356, 21.628], [7.472, 2.42, 18.258], [4.363, 4.165, 25.121], [8.113, 9.515, 20.11], [5.606, 7.083, 18.027], [5.651, 2.419, 25.495], [9.534, 6.026, 21.282], [0.367, 4.167, 23.544], [9.612, 7.67, 25.116], [8.08, 5.739, 19.809], [0.064, 4.182, 21.44], [3.212, 2.413, 25.55], [1.735, 7.746, 19.999], [6.809, 2.249, 21.806], [0.403, 9.422, 25.478], [1.712, 0.676, 19.906], [1.78, 9.418, 24.011], [0.369, 7.666, 23.534], [2.896, 0.67, 23.725], [3.213, 9.415, 25.536], [6.778, 5.97, 21.804], [0.239, 0.675, 21.395], [5.378, 4.201, 21.485], [6.173, 7.818, 16.281], [8.462, 5.925, 25.549], [9.615, 0.671, 25.119], [5.622, 0.677, 23.536], [1.776, 2.417, 24.024], [0.611, 2.479, 17.125], [5.651, 9.418, 25.483], [9.442, 2.465, 21.633], [7.028, 5.92, 24.021], [2.859, 2.448, 20.116], [8.143, 4.17, 23.741], [1.445, 9.473, 21.916], [3.213, 5.92, 25.547], [5.478, 7.586, 21.401], [7.03, 9.422, 24.019], [6.753, 9.367, 21.802], [1.503, 5.919, 21.882], [3.095, 9.53, 19.543], [1.512, 2.436, 21.83], [4.36, 7.664, 25.111], [1.775, 5.914, 24.023], [8.464, 9.42, 25.547], [2.805, 5.856, 20.282], [0.402, 5.922, 25.495], [7.027, 2.421, 24.026], [4.315, 7.137, 19.673], [7.758, 9.775, 17.809], [4.236, 9.342, 21.269], [1.753, 9.255, 17.921], [4.212, 5.947, 21.831], [6.966, 7.641, 19.745], [9.328, 3.891, 19.626], [9.838, 8.414, 19.555], [8.464, 2.42, 25.555], [5.651, 5.918, 25.487], [0.403, 2.417, 25.498], [2.892, 4.166, 23.738], [1.808, 9.82, 15.052], [5.923, 0.018, 15.555], [4.754, 9.118, 18.297], [4.143, 8.535, 14.545], [9.408, 9.464, 21.711], [4.199, 0.862, 19.543], [4.662, 0.774, 11.824], [5.199, 5.323, 12.134], [4.376, 5.648, 17.31], [3.798, 0.752, 16.747], [4.573, 1.436, 15.004], [5.94, 9.738, 12.582], [0.292, 4.395, 18.114], [7.013, 5.596, 18.005], [5.579, 0.275, 17.754], [9.255, 0.766, 19.875], [4.019, 4.238, 19.998], [9.367, 4.244, 16.605], [0.568, 7.588, 18.249], [3.653, 4.073, 16.67], [5.288, 3.23, 16.12], [8.007, 2.332, 20.139], [0.513, 3.296, 14.219], [10.085, 8.237, 16.693], [8.043, 2.503, 15.399], [1.687, 6.051, 18.088], [8.037, 9.141, 14.767], [6.736, 0.602, 19.873], [2.952, 3.104, 18.041], [9.878, 2.652, 15.667], [6.929, 4.079, 20.192], [7.287, 3.754, 16.858], [8.882, 9.607, 16.312], [9.969, 0.602, 15.959], [6.034, 8.707, 14.677], [1.821, 0.44, 16.64]]}, "structure_after_r2SCAN": {"cell_angstrom": [10.5, 10.5, 31.0], "elements": "Si Si O O O O O Si O O Si O O O Si O O O Si O O Si Si O O O O Si O O O O Si O Si O Si O Si O O O O O Si O Si Si Si O O Si Si O O O O O O Si O O O O O Si O Si Si O Si O O O O Hf O Hf Hf Hf O O O O O O Hf Hf Hf O O O Hf Hf Hf O O O O O Hf O O O O Hf Hf O O Hf O Hf O O O Hf Hf O O O Hf Hf O O Hf O Hf Hf O Hf O Hf O O O O O O O O O O O O O O O O O O Sc O O O Sc O Sc O Sc O O O Ta Ta O Ta O O O O O O O Ta O Sc Ta O Ta Sc", "tags": "000111010100000011001001000110110001111011011111100000000101101100010110222122122112112112122112112122221111222212121212121111222122111111112222111111111111111111111111111111111111", "positions_angstrom": [[7.484, 8.54, 6.409], [7.099, 0.85, 6.398], [1.597, 6.34, 6.067], [6.432, 7.116, 13.496], [3.6, 0.191, 13.22], [8.412, 9.498, 11.642], [4.735, 9.194, 9.076], [1.658, 7.971, 11.353], [6.748, 2.186, 5.532], [10.383, 0.838, 11.367], [2.865, 2.581, 6.534], [6.34, 3.605, 7.642], [8.898, 7.745, 6.456], [1.711, 3.65, 6.098], [1.023, 4.974, 6.709], [5.766, 0.5, 7.298], [2.229, 4.871, 15.253], [7.91, 5.46, 12.037], [5.43, 6.338, 6.173], [4.28, 2.982, 5.894], [4.954, 2.614, 12.504], [6.027, 9.98, 8.548], [9.657, 0.68, 8.228], [9.131, 3.11, 11.222], [5.428, 6.012, 7.788], [2.886, 7.628, 8.024], [1.308, 4.886, 8.311], [4.285, 4.004, 11.92], [1.472, 6.506, 10.62], [9.919, 5.189, 6.517], [6.558, 10.356, 10.078], [2.974, 2.622, 14.822], [6.574, 5.019, 8.425], [10.076, 2.051, 9.022], [5.82, 3.424, 6.101], [1.432, 2.854, 10.481], [6.892, 9.187, 11.273], [7.052, 4.499, 9.906], [2.085, 3.758, 14.061], [6.456, 7.503, 5.743], [3.528, 1.216, 10.296], [9.77, 5.178, 10.115], [7.07, 8.876, 7.958], [2.882, 4.261, 12.744], [6.523, 6.344, 12.104], [6.609, 7.592, 10.977], [8.456, 4.55, 10.806], [2.898, 9.323, 13.856], [9.773, 9.904, 10.906], [3.097, 2.569, 8.134], [2.08, 8.963, 5.938], [1.762, 10.338, 6.768], [2.645, 7.499, 6.419], [8.332, 1.097, 7.418], [2.472, 10.2, 8.212], [7.482, 9.965, 5.598], [10.321, 6.966, 8.468], [2.71, 8.783, 10.454], [4.007, 6.961, 5.73], [0.552, 5.868, 9.429], [2.24, 8.187, 12.84], [2.395, 1.121, 6.014], [9.477, 10.0, 9.31], [3.856, 3.816, 10.352], [0.201, 0.15, 7.098], [9.241, 6.435, 7.346], [7.943, 5.784, 8.038], [10.411, 2.276, 10.59], [3.154, 8.936, 8.946], [0.232, 8.683, 11.252], [2.918, 2.604, 9.764], [5.884, 4.93, 5.445], [5.771, 4.084, 23.169], [5.774, 7.584, 23.162], [8.299, 0.591, 23.363], [0.341, 7.768, 21.097], [8.296, 7.589, 23.36], [4.515, 0.584, 24.746], [5.492, 0.535, 21.044], [9.765, 4.086, 24.758], [3.045, 7.581, 23.353], [1.544, 4.081, 19.6], [9.864, 6.066, 18.168], [0.524, 0.597, 23.165], [4.404, 2.295, 21.292], [7.572, 2.339, 17.911], [4.516, 4.082, 24.752], [8.241, 9.43, 19.741], [5.725, 7.022, 17.715], [5.805, 2.336, 25.126], [9.676, 5.953, 20.918], [0.52, 4.084, 23.175], [9.765, 7.587, 24.747], [8.207, 5.649, 19.447], [0.186, 4.107, 21.09], [3.365, 2.33, 25.181], [1.859, 7.632, 19.661], [6.969, 2.141, 21.442], [0.556, 9.339, 25.109], [1.793, 0.647, 19.484], [1.933, 9.335, 23.642], [0.523, 7.583, 23.164], [3.049, 0.587, 23.356], [3.366, 9.332, 25.167], [6.924, 5.891, 21.44], [0.356, 0.603, 21.023], [5.507, 4.137, 21.129], [6.411, 7.865, 16.081], [8.615, 5.842, 25.18], [9.768, 0.588, 24.75], [5.776, 0.594, 23.167], [1.929, 2.334, 23.655], [0.697, 2.385, 16.79], [5.804, 9.335, 25.114], [9.586, 2.379, 21.279], [7.181, 5.837, 23.652], [2.99, 2.393, 19.79], [8.296, 4.088, 23.372], [1.615, 9.411, 21.505], [3.366, 5.837, 25.178], [5.616, 7.511, 21.048], [7.184, 9.339, 23.65], [6.9, 9.292, 21.445], [1.641, 5.823, 21.535], [3.155, 9.461, 19.265], [1.662, 2.35, 21.471], [4.514, 7.582, 24.742], [1.928, 5.832, 23.654], [8.618, 9.338, 25.178], [2.93, 5.773, 19.935], [0.555, 5.839, 25.126], [7.181, 2.338, 23.657], [4.455, 7.029, 19.348], [7.927, 9.681, 17.54], [4.382, 9.255, 20.932], [1.844, 9.172, 17.634], [4.347, 5.865, 21.494], [7.097, 7.562, 19.398], [9.449, 3.805, 19.277], [9.969, 8.318, 19.201], [8.617, 2.337, 25.186], [5.804, 5.836, 25.118], [0.557, 2.334, 25.129], [3.045, 4.083, 23.369], [1.817, 9.889, 14.879], [6.005, 0.046, 15.367], [4.808, 9.054, 18.011], [4.182, 8.558, 14.506], [9.56, 9.388, 21.35], [4.294, 0.794, 19.242], [4.729, 0.774, 11.702], [5.246, 5.327, 11.977], [4.486, 5.673, 16.894], [3.825, 0.753, 16.521], [4.627, 1.449, 14.819], [5.967, 9.697, 12.497], [0.438, 4.302, 17.768], [7.11, 5.504, 17.682], [5.622, 0.233, 17.509], [9.373, 0.685, 19.518], [4.153, 4.16, 19.643], [9.44, 4.127, 16.32], [0.695, 7.496, 17.884], [3.685, 4.094, 16.343], [5.333, 3.201, 15.861], [8.129, 2.248, 19.777], [0.55, 3.227, 13.89], [10.201, 8.132, 16.332], [8.092, 2.462, 15.027], [1.841, 5.967, 17.766], [8.087, 9.156, 14.448], [6.84, 0.515, 19.512], [2.999, 3.128, 17.714], [9.915, 2.567, 15.342], [7.057, 3.994, 19.855], [7.347, 3.685, 16.523], [8.973, 9.503, 16.003], [9.979, 0.547, 15.695], [6.083, 8.752, 14.5], [1.844, 0.465, 16.502]]}, "run_times": ["melt and quench of 2 cells with the learned potential PET-MAD, 64 runs (180 atoms): 2,666 to 7,675 s each on 4 vCPUs (AMD EPYC, Intel Xeon).", "r²SCAN relaxation, 128 runs (180 atoms): 144 to 955 s each on 16 vCPUs (AMD EPYC, Intel Xeon).", "HSE06 single point, 4 runs (180 atoms): 532 to 933 s each on 16 vCPUs (AMD EPYC)."]}